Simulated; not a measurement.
{"formula": "AgPdF3", "space_group": "P2_1/m", "property": "spin–orbit splittings at the band edges", "method": {"name": "r²SCAN with spin–orbit coupling", "program": "dft", "known_error": "In our tests on 11 semiconductors with no atom heavier than tellurium, r²SCAN's split-off energies were typically 5% under the measured ones (in Carrier and Wei, arXiv:cond-mat/0403409), while its gaps are usually too narrow, and its spin splittings have had only one test against measurement (Sakano et al., arXiv:1205.3005)."}, "notes": ["The bands, and so the gap, were made self-consistent with spin–orbit coupling, with no atom moved.", "The crystal has an inversion, which with time reversal keeps every level twofold, so no band's spins are split.", "Coordinates of k are in the reciprocal axes of the conventional cell.", "The remaining notes are on the crystal's structure and ground state.", "r²SCAN puts Cu's and Ag's filled d levels too high, so such a compound's gap is typically 1 to 2 eV too narrow, and can close."], "structure": {"cell": {"a": 4.33, "b": 6.733, "c": 4.87, "beta": 96.83}, "sites": [["Ag", "2e", 0.3366, 0.25, 0.413], ["Pd", "2a", 0, 0, 0], ["F", "2e", 0.8316, 0.25, 0.8203], ["F", "4f", 0.2878, 0.5182, 0.7202]], "relaxed_in": "r²SCAN", "starting_structure": "a calculated one from the Alexandria database"}, "values": {"r²SCAN_gap_without_the_coupling_eV": 0.67, "r²SCAN_gap_with_the_coupling_eV": 0.66, "valence_top_at": "near k = (0.42, 0, 0)", "conduction_bottom_at": "zone-boundary point k = (0.5, 0, −0.5)", "valence_spin_splitting_meV": 0, "valence_spin_splitting_coefficient_α_eV_Å": 0, "conduction_spin_splitting_meV": 0, "conduction_spin_splitting_coefficient_α_eV_Å": 0}, "ground_state": {"method": "r²SCAN", "program": "dft", "energy_above_hull_meV_per_atom": 7, "magnetic_order": "none"}, "notes_on_the_results": {"notes": ["Without the coupling, neither edge is a threefold level that lies clear of the other bands, so no split-off energy is given."]}, "run_times": {"this_property": ["r²SCAN+SOC single point with band energies (10 atoms, 120 k-points, with a search for the band edges over many further k-points): 14 s on 16 vCPUs (AMD EPYC)."]}}